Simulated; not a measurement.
{"title": "A matched pair for the selective deposition of HfO₂: HfCl₄, with PhCOOH as the inhibitor, on Cu(111) and on HfO₂", "precursor": "HfCl₄ [hafnium tetrachloride]", "inhibitor": "PhCOOH [benzoic acid]", "series": ["Selective deposition: HfCl₄ [hafnium tetrachloride], after each inhibitor, on two surfaces. The first is bare Cu(111), and the second is amorphous HfO₂ with 6.7 OH per nm²"], "method": "Plane-wave PAW DFT, on periodic slabs. Learned potentials quenched any glass and proposed the poses and paths, and r²SCAN+rVV10 refined the lowest, so it gives the structures, bond lengths and charges. The other functionals' energies are single points on those structures, with hybrids only where the slab has a gap. A lower pose or path may exist, and only a few sorts of first reaction were searched. On a layer those were up to three sorts at what is left of the surface, and one attack on the inhibitor.", "known_errors": "Such calculations failed our test of whether they predict a measured selectivity. A kinetic rule, which we fixed beforehand, turned their energies into a call of growth on one surface, on the other, or with no selectivity. It was right for 22 of 50 published cases (44%), where always saying “no selectivity” is right for 25. Of the 25 selective cases it got 6 and had 3 backwards, and it called 9 of the other 25 selective. Where all the functionals agreed it was right for 19 of 38. On 24 further cases it got 11, as does that same guess. This tests the slabs, the energies and that rule together, and says nothing of any one energy's accuracy. The simpler comparisons of rates that are given here weren't tested themselves, and neither they nor the methods' agreement should be read as a forecast of whether or where a film grows. Each surface is one small, ideal patch, which is taken to stay as it is. A rate is that of the most reactive site that was found, however scarce, so a face with few such sites can seem as reactive as one with many. Steps, grain boundaries, dirt, later reactions, the precursor's decomposition in the gas and the growth of nuclei are left out, so a ratio of first steps' rates isn't a film's selectivity. This method's transition states missed our check against measurements: r²SCAN+rVV10 put 18 of 19, mostly of small molecules on silicon and metals, lower against the gas than experiments do, and was off by 0.38 eV on average (76% of their mean size, or 3.7 decades in a rate at 250 °C), and rev-vdW-DF2 by 0.30 eV (59%). A second check judged r²SCAN+rVV10's mean errors by pass marks that we fixed beforehand. Its measurements are mostly of small molecules, and its desorptions mostly of weakly bound ones, near 200 K. The 55 free-energy barriers to desorption from metals were 22% off, mostly too high, which passes, but is no better than guessing one value for all (rev-vdW-DF2 was 30% off, mostly too low, and misses). Without Au and Ag r²SCAN+rVV10's error is 32%, which would miss. The 31 on bare oxides and graphite were 18% off, which passes (rev-vdW-DF2 was 29% off, and misses). The 20 prefactors of desorption were 1.5 decades off, mostly too high, which only just passes, but is no better than guessing one value for all. The 16 free-energy barriers to a first reaction on metals were 26% off, mostly too low, which misses (rev-vdW-DF2 was 26% off, mostly too low, and misses). The 14 free-energy barriers to a layer's decomposition on metals were 51% off, mostly too high, which misses, and is no better than guessing one value for all (rev-vdW-DF2 was 50% off, and misses). The worst was four times too high, in a perfect layer that left its fragments no free site, and 3 more layers gave no value. The 10 chances that a precursor reacts at a collision were 4.2 decades off, too high in 8, which misses, and is no better than guessing one value for all (rev-vdW-DF2 was 4.0 decades off, too high in 8, and misses). About half of those references are our estimates from the dose that saturates a face, whereas the calculation is for its best site. The 12 chances that H₂ or CH₄ reacts at a collision with a metal were 1.6 decades off, too high in 12, which passes (rev-vdW-DF2 was 1.0 decades off, too high in 10, and passes). The 43 full layers' densities were 27% off, which misses. On metals the outcome was right for 42 of 43 molecules that react on heating, and 18 of 27 that leave whole, which misses. Another 5 of its slowest cases hadn't ended. No rate was checked for a precursor of Mo, Ru or Hf, on a native oxide, or for any precursor on a layer.", "definitions": "Energies are electronic ones, in eV, with no zero-point term. A binding energy, a top and a reaction energy count from the surface and the molecule apart, and are negative where they lie lower. A reaction's top is its highest saddle, or what stands in for one, and its products may lie higher still. Its barrier is that top above the whole molecule's bound state, as it's given. No barrier was searched between that state and the gas or a path's start, so the desorption barrier is taken as the binding's size. A reaction's values are those of the site where its path was followed, and its product may lie lower at another. A table of the fastest reaction's rates takes each method's own fastest at each temperature. But on a layer each reaction's way in from the gas was followed too, and gives the top where it's the harder step. A layer's loss counts from the intact layer, with any co-reactant apart. It's that of one of the better-held molecules, so a weaker one may go sooner, and the last ones later. A method that has no value for it is given r²SCAN+rVV10's in the fates. Those and the uptakes are a freshly dosed layer's, before any co-reactant. A star marks what is bound to the surface, and ·H a molecule or ligand that has taken up a hydrogen.", "rates": {"about": "Rates are by transition-state theory, from each named method's energies on r²SCAN+rVV10's structures, with a value for each temperature. The spread is the range of the methods' logarithms. rev-vdW-DF2 and optB88-vdW are close kin, so their agreement shows little. Gases are ideal, with their translation, rigid rotation, symmetry number and spin. Calculated vibrations are r²SCAN+rVV10's harmonic ones, of the whole molecule and of the surface's light atoms that it engages. A small imaginary one counts as real, and any under 50 cm⁻¹ is raised to that. Vibrations from the clean face are r²SCAN+rVV10's harmonic ones for the same sort of state without the inhibitor, so they leave out any entropy that crowding takes. Estimated vibrations come from a rule of ours, which turns a gas's rigid motions into soft vibrations and is fitted to calculated ones, so their prefactors are only typical ones. On 919 calculated states, most of them outside that fit, it misses the free energy's thermal part by 12% on average (about 13-fold in a rate at 280 °C), and by far more with bulky ligands, so it's shifted to match a like calculated state where there is one. Every site is taken to cover 0.2 nm², to match the calculated one, to ignore its neighbours and to trap each molecule that strikes it while it's empty. Desorption follows from that by detailed balance. “At once” marks a constant over kT/h, about 10¹³ s⁻¹, where this theory fails and no spread is given. A reaction's rate is how fast an unreacted site is converted for good, if that were its only reaction. A product can fall back until its by-product leaves, or until a further step uses it up, which is assumed to take a second. Only the time that a site spends unreacted is counted, so a rate can exceed that step's. A layer's group that leaves as a molecule counts as lost only once it's in the gas. An H atom that splits off an arriving molecule on a metal is assumed not to return. The rate includes the wait for a molecule, so it can't exceed the collisions, and methods that all reach that limit may still differ on the barrier. Tunnelling, other conformers and a weakly bound molecule's free gliding are left out, so the spread isn't the whole error. These are single steps on an ideal face, and not rates of growth.", "celsius": [150, 250, 350], "pressures_Pa": {"precursor": 10, "inhibitor": 100}}, "surfaces": {"Cu(111)": {"is": "bare Cu(111)", "work_function_eV": {"r²SCAN+rVV10": 4.93}}, "HfO₂": {"is": "amorphous HfO₂ with 6.7 OH per nm²", "note": "This is one patch of 1.2 nm² of one glass, whose sites differ from each other and from other patches'.", "slab's_band_edges_from_the_vacuum_eV": {"r²SCAN+rVV10": {"highest_filled": -5.69, "lowest_empty": -1.4}, "HSE06-D3(BJ)": {"highest_filled": -6.39, "lowest_empty": -1.07}}}}, "precursor_on_the_clean_surfaces": {"Cu(111)": {"cell": "0.88 nm², 64 atoms before the gas, 4×4 k-points and 510 eV", "whole_molecule": {"held_by": "4 bonds between its Hf and the face's Cu and 3 bonds between its Cl and the face's Cu", "shortest_distances_Å": {"its Hf to the face's Cu": 2.51, "its Cl to the face's Cu": 2.43}, "its_most_stretched_bond": "Hf–Cl, by 8%", "bader_charge_of_the_bound_molecule_e": -0.3, "binding_energy_eV": {"r²SCAN+rVV10": -1.24, "rev-vdW-DF2": -0.72, "optB88-vdW": -0.78, "spread": "0.52 eV (42%)"}, "vibrations": "calculated", "desorption": {"log10_prefactor_per_second_at_250_C": 16.5, "log10_rate_constant_per_second": {"r²SCAN+rVV10": [3.0, 5.6, 7.4], "rev-vdW-DF2": [9.2, 10.6, 11.6], "optB88-vdW": [8.5, 10.1, 11.1], "spread": [6.2, 5.0, 4.2]}}}, "fastest_reaction_by_r²SCAN+rVV10_at_250_C": {"equation": "HfCl₄ → HfCl₃* + Cl*", "doubts": ["Some of these results are doubtful; see the notes after them."], "sort": "scission of its Hf–Cl bond", "lengths_at_its_top_Å": {"Hf–Cl, parting": 2.95}, "bader_charge_of_the_gas's_atoms_at_its_end_e": -0.21, "reaction_energy_eV": {"r²SCAN+rVV10": -1.19, "rev-vdW-DF2": -0.71, "optB88-vdW": -0.77, "spread": "0.48 eV (40%)"}, "vibrations": "calculated", "notes_on_the_results": {"doubts": ["By r²SCAN+rVV10 at 250 °C its product mostly falls back, so its rate rests on the assumed further step, and would be higher if that is quicker, as when its parts move apart on the metal or one of them desorbs."]}}}, "HfO₂": {"cell": "1.19 nm², 105 atoms before the gas, 1×1 k-points and 540 eV", "whole_molecule": {"held_by": "2 bonds between its Hf and the face's O, 1 bond between its Cl and the face's Hf and 2 hydrogen bonds between its Cl and the face's H", "shortest_distances_Å": {"its Hf to the face's O": 2.13, "its Cl to the face's Hf": 2.75, "its Cl to the face's H": 2.24}, "its_most_stretched_bond": "Hf–Cl, by 9%", "bader_charge_of_the_bound_molecule_e": -0.12, "binding_energy_eV": {"r²SCAN+rVV10": -2.85, "rev-vdW-DF2": -2.36, "optB88-vdW": -2.59, "HSE06-D3(BJ)": -3.03, "ωB97M-V": -3.01, "spread": "0.67 eV (24%)"}, "vibrations": "calculated", "desorption": {"log10_prefactor_per_second_at_250_C": 17.6, "log10_rate_constant_per_second": {"r²SCAN+rVV10": [-15.0, -8.7, -4.5], "rev-vdW-DF2": [-9.2, -4.1, -0.6], "optB88-vdW": [-11.9, -6.3, -2.5], "HSE06-D3(BJ)": [-17.2, -6.0], "ωB97M-V": [-16.9, -10.3, -5.9]}}}, "fastest_reaction_by_r²SCAN+rVV10_at_250_C": {"equation": "O–H* + HfCl₄ → O–HfCl₃* + HCl", "sort": "exchange of its Cl with the face's O–H", "lengths_at_its_top_Å": {"O–H, parting": 1.39, "H–Cl, forming": 1.43, "Hf–O, forming": 1.88}, "reaction_energy_with_the_by_product_in_the_gas_eV": {"r²SCAN+rVV10": -1.53, "rev-vdW-DF2": -1.23, "optB88-vdW": -1.38, "HSE06-D3(BJ)": -1.68, "ωB97M-V": -1.65, "spread": "0.45 eV (29%)"}, "desorption_barrier_of_the_by_product_eV": {"r²SCAN+rVV10": 0.39, "rev-vdW-DF2": 0.37, "optB88-vdW": 0.41, "HSE06-D3(BJ)": 0.42, "ωB97M-V": 0.34, "spread": "0.08 eV (21%)"}, "vibrations": "calculated", "log10_prefactor_per_second_at_250_C": 12.5}, "other_reactions": [{"equation": "HfCl₄ → HfCl₃* + Cl*", "r²SCAN+rVV10": {"reaction_energy_eV": -2.65}, "notes_on_the_results": {"doubts": ["At 250 °C its product mostly falls back."]}}]}}, "inhibitor_on_the_clean_surfaces": {"Cu(111)": {"cell": "0.88 nm², 64 atoms before the gas, 4×4 k-points and 540 eV", "whole_molecule": {"held_by": "no bond or hydrogen bond, going by distances", "shortest_distances_Å": {"its O to the face's Cu": 2.25}, "bader_charge_of_the_bound_molecule_e": -0.07, "binding_energy_eV": {"r²SCAN+rVV10": -1.0, "rev-vdW-DF2": -0.67, "optB88-vdW": -0.82, "spread": "0.33 eV (33%)"}, "vibrations": "calculated", "desorption": {"log10_prefactor_per_second_at_250_C": 17.0, "log10_rate_constant_per_second": {"r²SCAN+rVV10": [6.1, 8.2, 9.6], "rev-vdW-DF2": [10.1, 11.4, 12.3], "optB88-vdW": [8.2, 9.9, 11.0], "spread": [4.0, 2.7]}}}, "fastest_reaction_by_r²SCAN+rVV10_at_250_C": {"equation": "PhCOOH → C₇H₅O₂* + H*, by O–H scission", "doubts": ["Some of these results are doubtful; see the notes after them."], "sort": "scission of its O–H bond", "lengths_at_its_top_Å": {"O–H, parting": 1.41}, "bader_charge_of_the_gas's_atoms_at_its_end_e": -0.97, "reaction_energy_eV": {"r²SCAN+rVV10": -1.26, "rev-vdW-DF2": -0.79, "optB88-vdW": -0.88, "spread": "0.47 eV (37%)"}, "vibrations": "calculated", "log10_prefactor_per_second_at_250_C": 12.6, "notes_on_the_results": {"doubts": ["By r²SCAN+rVV10 at 250 °C its H could return within a second, so its rate holds only if that H is carried off.", "Its reaction energy is that of a lower form of the product, to which no way was calculated."]}}, "other_reactions": [{"equation": "PhCOOH → C₇H₅O₂* + H*, by C–H scission", "r²SCAN+rVV10": {"reaction_energy_eV": -0.17}}]}, "HfO₂": {"cell": "1.19 nm², 105 atoms before the gas, 1×1 k-points and 540 eV", "whole_molecule": {"held_by": "1 bond between its O and the face's Hf and 1 hydrogen bond between its H and the face's O", "shortest_distances_Å": {"its O to the face's Hf": 2.29, "its H to the face's O": 1.55}, "its_most_stretched_bond": "O–H, by 6%", "bader_charge_of_the_bound_molecule_e": -0.03, "binding_energy_eV": {"r²SCAN+rVV10": -1.76, "rev-vdW-DF2": -1.48, "HSE06-D3(BJ)": -1.84, "ωB97M-V": -1.8}, "vibrations": "calculated", "desorption": {"log10_prefactor_per_second_at_250_C": 18.6, "log10_rate_constant_per_second": {"r²SCAN+rVV10": [-1.5, 2.3, 4.9], "rev-vdW-DF2": [1.8, 7.2], "optB88-vdW": [-1.3, 2.5], "HSE06-D3(BJ)": [-2.5, 1.6, 4.3], "ωB97M-V": [-2.0, 2.0, 4.6]}}}, "fastest_reaction_by_r²SCAN+rVV10_at_250_C": {"equation": "OH* + PhCOOH → C₇H₅O₂* + H₂O (one of its paths)", "sort": "condensation of its O–H with the face's O–H group", "lengths_at_its_top_Å": {"O–H, parting": 1.16, "H–O, forming": 1.28, "Hf–O, forming": 2.36}, "reaction_energy_with_the_by_product_in_the_gas_eV": {"r²SCAN+rVV10": -0.6, "rev-vdW-DF2": -0.49, "optB88-vdW": -0.65, "HSE06-D3(BJ)": -0.81, "ωB97M-V": -0.66, "spread": "0.32 eV (53%)"}, "desorption_barrier_of_the_by_product_eV": {"r²SCAN+rVV10": 0.87, "rev-vdW-DF2": 0.71, "optB88-vdW": 0.75, "HSE06-D3(BJ)": 0.7, "ωB97M-V": 0.76, "spread": "0.17 eV (20%)"}, "vibrations": "calculated and estimated", "log10_prefactor_per_second_at_250_C": 13.2}, "other_reactions": [{"equation": "PhCOOH → C₇H₅O₂* + H*, by O–H scission", "r²SCAN+rVV10": {"reaction_energy_eV": -1.66}, "notes_on_the_results": {"doubts": ["No barrier was found.", "At 250 °C its product mostly falls back."]}}, {"equation": "OH* + PhCOOH → C₇H₅O₂* + H₂O (one of its paths)", "doubts": ["Some of these results are doubtful; see the notes after them."], "r²SCAN+rVV10": {"reaction_energy_with_the_by_product_in_the_gas_eV": 0.11}, "notes_on_the_results": {"doubts": ["No barrier was found.", "At 250 °C its product mostly falls back.", "Its rate has the by-product leave before the product takes its settled form. If the two go together, the reaction may last more readily than its rate says, by up to 4.7 decades in r²SCAN+rVV10 at 250 °C."]}}]}}, "inhibitor_layers": {"Cu(111)": {"form": "a layer of C₇H₅O₂ from PhCOOH, held by O–Cu bonds (PhCOOH → C₇H₅O₂* + ½ H₂)", "molecules_in_the_cell": 8, "molecules_per_nm2": 5.4, "bonds_to_the_face": {"O–Cu": {"for_each_molecule": 2.6, "mean_Å": 2.06}}, "share_of_the_face_hidden_from_above": 0.99, "widest_opening_from_above_Å": 0.3, "widest_opening_with_one_missing_Å": 1.0, "energy_of_adding_the_first_eV": {"r²SCAN+rVV10": -0.9, "rev-vdW-DF2": -0.62, "optB88-vdW": -0.77, "spread": "0.28 eV (31%)"}, "loss_by_heat": {"equation": "C₇H₅O₂* → C₇H₅O* + O*", "doubts": ["An acid's layer on a metal may also decompose by C–H scission, which wasn't searched, and so may go far sooner than this.", "Some of these results are doubtful; see the notes after them."], "reaction_energy_eV": {"r²SCAN+rVV10": 2.0, "rev-vdW-DF2": 2.09, "optB88-vdW": 2.11, "spread": "0.11 eV (5%)"}, "vibrations": "calculated and estimated", "log10_rate_of_crossing_its_top_per_molecule_per_second": {"r²SCAN+rVV10": [-14.2, -9.0, -5.4], "rev-vdW-DF2": [-14.2, -8.9, -5.4], "optB88-vdW": [-14.6, -9.3, -5.6], "spread": [0.4, 0.4, 0.2]}, "notes_on_the_results": {"doubts": ["By r²SCAN+rVV10 at 250 °C its product mostly falls back, so its rate of crossing is an upper limit on its decomposing by this path.", "In C₇H₅O₂* → C₇H₅O* + O* nothing was followed to the gas. Its products lie where the path ended, which may be far above their lowest places. So the molecule may decompose nearly as fast as it crosses that top."]}}}, "HfO₂": {"form": "a layer of C₇H₅O₂ from PhCOOH, held by O–Hf bonds, in place of some of the face's OH (PhCOOH + OH* → C₇H₅O₂* + H₂O)", "doubts": ["Some of these results are doubtful; see the notes after them."], "molecules_in_the_cell": 6, "molecules_per_nm2": 5.0, "height_Å": 5.6, "bonds_to_the_face": {"O–Hf": {"for_each_molecule": 2.2, "mean_Å": 2.24}, "C–Hf": {"for_each_molecule": 0.3, "mean_Å": 2.66}}, "hydrogen_bonds": {"the face's O–H to its O": {"for_each_molecule": 0.2, "mean_Å": 2.09}}, "share_of_the_face_hidden_from_above": 0.98, "widest_opening_from_above_Å": 0.9, "widest_opening_with_one_missing_Å": 1.9, "face's_protons_left_in_the_cell": {"O–H": 2}, "energy_of_adding_the_first_eV": {"r²SCAN+rVV10": -0.8, "rev-vdW-DF2": -0.66, "optB88-vdW": -0.79, "HSE06-D3(BJ)": -0.84, "ωB97M-V": -0.83, "spread": "0.18 eV (22%)"}, "loss_by_heat": {"equation": "C₇H₅O₂* + H* → PhCOOH", "doubts": ["Some of these results are doubtful; see the notes after them."], "note": "In r²SCAN+rVV10 its top is crossed far faster than this, and the rate is set by the escape of what leaves.", "reaction_energy_with_the_by_product_adsorbed_eV": {"r²SCAN+rVV10": 0.66, "rev-vdW-DF2": 0.56, "optB88-vdW": 0.57, "HSE06-D3(BJ)": 0.64}, "reaction_energy_with_the_by_product_in_the_gas_eV": {"r²SCAN+rVV10": 1.83, "rev-vdW-DF2": 1.46, "optB88-vdW": 1.81, "HSE06-D3(BJ)": 1.76, "ωB97M-V": 2.05, "spread": "0.59 eV (32%)"}, "vibrations": "calculated", "log10_rate_per_molecule_per_second": {"r²SCAN+rVV10": [-1.1, 2.8, 5.5], "rev-vdW-DF2": [3.3, 6.3], "optB88-vdW": [-0.9, 3.0, 5.7], "HSE06-D3(BJ)": [-0.3, 3.5, 6.0], "ωB97M-V": [-3.7, 0.8, 3.8]}, "notes_on_the_results": {"doubts": ["The step C₇H₅O₂* + H* → PhCOOH uses up a cell's 2 remaining acidic H, so by itself it can take at most 2 of its 6 molecules, and only thins the layer.", "The layer is crowded, in that its weakest molecule gains 0.4 eV less than a lone one in r²SCAN+rVV10. Any one molecule's loss can relieve that, so a fast loss may only thin the layer."]}}, "notes_on_the_results": {"doubts": ["The layer with a hole lies 0.3 eV above the best packing of as many molecules, and one of its face's atoms is 2.2 Å from its place on the clean face. So the hole may be more reactive than a site that was never filled."]}}}, "precursor_on_a_full_layer": {"Cu(111)": {"whole_molecule": {"held_by": "no bond or hydrogen bond, going by distances", "shortest_distances_Å": {"its Cl to an inhibitor's H": 2.89}, "height_of_its_Hf_above_the_undisturbed_layer's_highest_heavy_atom_Å": 3.4, "bader_charge_of_the_bound_molecule_e": 0.01, "binding_energy_eV": {"r²SCAN+rVV10": -0.39, "rev-vdW-DF2": -0.34, "optB88-vdW": -0.5, "spread": "0.16 eV (41%)"}, "vibrations": "estimated", "desorption": {"log10_rate_constant_per_second": {"r²SCAN+rVV10": ["at once", "at once", "at once"], "rev-vdW-DF2": ["at once", "at once", "at once"], "optB88-vdW": [11.8, 12.7, "at once"]}}}}, "HfO₂": {"note": "These take the layer as given, though r²SCAN+rVV10 doesn't show it to stay at 250 or 350 °C.", "cell": "1.19 nm², with 177 atoms in the slab and its layer, 1×1 k-points and a cutoff of 540 eV", "whole_molecule": {"held_by": "no bond or hydrogen bond, going by distances", "shortest_distances_Å": {"its Hf to an inhibitor's H": 3.17}, "height_of_its_Hf_above_the_undisturbed_layer's_highest_heavy_atom_Å": 0.8, "bader_charge_of_the_bound_molecule_e": 0.0, "binding_energy_eV": {"r²SCAN+rVV10": -0.43, "rev-vdW-DF2": -0.38, "optB88-vdW": -0.57, "HSE06-D3(BJ)": -0.54, "ωB97M-V": -0.49, "spread": "0.19 eV (44%)"}, "vibrations": "estimated", "desorption": {"log10_rate_constant_per_second": {"r²SCAN+rVV10": [12.6, "at once", "at once"], "rev-vdW-DF2": ["at once", "at once", "at once"], "optB88-vdW": [11.1, 12.1], "HSE06-D3(BJ)": [11.4, 12.4, 13.0], "ωB97M-V": [11.9, "at once"]}}}, "other_reactions": [{"equation": "HfCl₄ → HfCl₃* + Cl*", "doubts": ["Its way in between the inhibitors wasn't followed all the way from the gas, and may have a higher point.", "Some of these results are doubtful; see the notes after them."], "notes_on_the_results": {"doubts": ["At 250 °C its product mostly falls back.", "Other bonds changed too, or an inhibitor was pushed up, and the energies include that."]}}]}}, "precursor_on_a_layer_with_one_molecule_missing": {"Cu(111)": {"whole_molecule": {"held_by": "no bond or hydrogen bond, going by distances", "shortest_distances_Å": {"its Hf to an inhibitor's H": 3.46}, "bader_charge_of_the_bound_molecule_e": 0.01, "binding_energy_eV": {"r²SCAN+rVV10": -0.37, "rev-vdW-DF2": -0.31, "optB88-vdW": -0.47, "spread": "0.16 eV (43%)"}, "vibrations": "estimated", "desorption": {"log10_rate_constant_per_second": {"r²SCAN+rVV10": ["at once", "at once", "at once"], "rev-vdW-DF2": ["at once", "at once", "at once"], "optB88-vdW": [12.2, "at once", "at once"]}}}}, "HfO₂": {"note": "These take the layer as given, though r²SCAN+rVV10 doesn't show it to stay at 250 or 350 °C.", "cell": "1.19 nm², with 165 atoms in the slab and its layer, 1×1 k-points and a cutoff of 540 eV", "whole_molecule": {"held_by": "no bond or hydrogen bond, going by distances", "shortest_distances_Å": {"its Hf to an inhibitor's C": 3.64}, "height_of_its_Hf_above_the_undisturbed_layer's_highest_heavy_atom_Å": -1.2, "bader_charge_of_the_bound_molecule_e": -0.02, "binding_energy_eV": {"r²SCAN+rVV10": -0.53, "rev-vdW-DF2": -0.41, "optB88-vdW": -0.68, "HSE06-D3(BJ)": -0.66, "ωB97M-V": -0.65, "spread": "0.27 eV (51%)"}, "vibrations": "estimated", "desorption": {"log10_prefactor_per_second_at_250_C": 16.5, "log10_rate_constant_per_second": {"r²SCAN+rVV10": [11.5, 12.5, 13.1], "rev-vdW-DF2": [12.9, "at once", "at once"], "optB88-vdW": [9.7, 11.0, 11.9], "HSE06-D3(BJ)": [9.9, 11.2, 12.0], "ωB97M-V": [10.0, 11.3, 12.1], "spread": [null, null]}}}, "fastest_reaction_by_r²SCAN+rVV10_at_250_C": {"equation": "O–H* + HfCl₄ → O–HfCl₃* + HCl", "doubts": ["Some of these results are doubtful; see the notes after them."], "sort": "exchange of its Cl with the face's O–H", "lengths_at_its_top_Å": {"H–Cl, forming": 1.31, "Hf–O, forming": 1.93}, "reaction_energy_with_the_by_product_in_the_gas_eV": {"r²SCAN+rVV10": 0.32, "rev-vdW-DF2": 0.59, "optB88-vdW": 0.32, "HSE06-D3(BJ)": 0.22, "ωB97M-V": 0.12, "spread": "0.47 eV (147%)"}, "vibrations": "calculated and from the clean face and estimated", "log10_prefactor_per_second_at_250_C": 12.1, "notes_on_the_results": {"doubts": ["Its saddle wasn't followed down to the reactants and the products.", "In the learned potential its products didn't keep the equation's bonds while they lay together on the surface, so only their energy apart is given.", "The search moved inhibitors by up to 2.1 Å across the face, and the energies include that. No barrier to those moves was calculated, so the layer may block more than this shows.", "The search drew one of the face's own O atoms 2.2 Å up, and the energies include that. No barrier to that was calculated.", "Other bonds changed too, or an inhibitor was pushed up, and the energies include that."]}}, "other_reactions": [{"equation": "[C₇H₅O₂]* + HfCl₄ → Cl* + [C₇H₅O₂]HfCl₃*, where the inhibitor's group is in square brackets", "doubts": ["Some of these results are doubtful; see the notes after them."], "notes_on_the_results": {"doubts": ["At 250 °C its product mostly falls back.", "Its saddle wasn't followed down to the reactants and the products.", "Other bonds changed too, or an inhibitor was pushed up, and the energies include that."]}}]}}, "comparison": {"about": "These are calculated steps on ideal slabs, and no forecast of whether or where a film grows, even where the methods agree. A rule that we built on such steps called 22 of 50 published cases of selective deposition rightly (44%), where always saying “no selectivity” gets 25. What follows comes from the same states as the rates above. The precursor's uptake is how often an empty site gains it for at least a second. Where the bound molecule stays that long, every collision is assumed to count, less any that a calculated saddle before that state turns back. Otherwise it's the collisions times the chance of its likeliest reaction that leaves its central atom there. It has a range where a product can fall back or carry that atom off, or where the whole molecule, if it ignored its neighbours, would fill most sites but leaves within a second, as the further step that uses that state up takes a second or no time. Where r²SCAN+rVV10 has a by-product leave within that second, its calculated exit is the further step, and gives no range. By our own criterion the inhibitor stays where a lone molecule takes the layer's form within 100 s at 100 Pa, and then can't return to the gas within a second. A form that loses an H to a metal, or an acidic one to a bare metallic nitride's N or a metal's adsorbed O (whose hop to the metal is assumed), stays instead unless it's over 0.2 eV uphill in free energy, with that H adsorbed or gone as H₂ at 0.1 Pa, and always where we lack the H's energy. The layer is then taken to be complete, unless heat removes one of its molecules, or takes one over the top of a scission on a metal (other than a β hydrogen's), within a second, which may only thin it, and the precursor then has no rate. Nor has it where a form that wouldn't last crosses such a top, or loses one of two fragments other than H, sooner than it returns to the gas. Otherwise, where no form stays the surface is taken to be clean, though a few molecules may still break there, and where only another form does, whose layer wasn't calculated, the precursor has no rate. A layer is full by our own cut-off on what a further molecule gains, and a missing molecule's site is as it was before the inhibitor came. Further bonds, cross-links and reactions of a molecule's leftover ligands are left out, and only a few sorts of loss were searched. A form that has given off a by-product is assumed not to return, though on a hydroxylated oxide it might, by taking a neighbouring OH's proton.", "the_inhibitor's_fate": {"Cu(111)": {"note": "These leave out a possible way of decomposing, which wasn't searched.", "r²SCAN+rVV10": ["stays", "stays", "stays"], "rev-vdW-DF2": ["stays but may not fill its layer", "stays but may not fill its layer", "stays but may not fill its layer"], "optB88-vdW": ["stays", "stays", "stays but may not fill its layer"]}, "HfO₂": {"r²SCAN+rVV10": ["stays", "is thinned by heat", "is thinned by heat"], "rev-vdW-DF2": ["is thinned by heat", "is thinned by heat", "is thinned by heat"], "optB88-vdW": ["stays", "is thinned by heat", "is thinned by heat"], "HSE06-D3(BJ)": ["stays", "is thinned by heat", "is thinned by heat"], "ωB97M-V": ["stays", "is thinned by heat", "is thinned by heat"]}}, "log10_of_the_precursor's_uptake_on_Cu(111)_over_that_on_HfO₂": {"without the inhibitor": {"r²SCAN+rVV10": ["-3.0 to 0.0", "-5.5 to 0.0", "-7.2 to 0.0"], "rev-vdW-DF2": ["-8.8 to 0.0", "-10.2 to 0.0", "-11.1 to -0.1"], "optB88-vdW": ["-8.1 to 0.0", "-9.6 to 0.0", "-10.6 to 0.0"], "spread": [5.8, 4.7, 3.9]}}, "at_250_C": {"the inhibitor": "By r²SCAN+rVV10, on Cu(111) the inhibitor stays, and on HfO₂ it is thinned by heat. On Cu(111) the layer's form lasts only if the H that it loses is carried off. On Cu(111) the layer may decompose far sooner than calculated, by a scission that wasn't searched. On Cu(111) no rate is given for the layer's loss by H₂O. On HfO₂ heat removes a better-held molecule of the layer in about 10^-3 s (C₇H₅O₂* + H* → PhCOOH, +1.8 eV), but that uses up the acidic H, and so only thins it. What that leaves can differ from the calculated gap.", "without the inhibitor": "By r²SCAN+rVV10, on Cu(111) the precursor is taken up by reacting (HfCl₄ → HfCl₃* + Cl*), at about 10^-1 s⁻¹, or at about 10^4 s⁻¹ if that product, which can fall back, is used up at once. On HfO₂ the precursor binds by 2.8 eV and stays, and is assumed to be taken up at every collision, which is an upper limit, as any barrier on its way in is left out. Its calculated uptake is left undecided between the two by all 3 methods."}}, "run_times": {"about": "Measured hours of all the calculations that this pair draws on, most of which other records share. A card is a GPU.", "programs": ["dft", "dft", "PET-MAD-S 1.6.0", "dft-python", "simple-dftd3 1.7"], "r²SCAN+rVV10": {"core_hours": 1389.36}, "rev-vdW-DF2": {"core_hours": 296.71}, "optB88-vdW": {"core_hours": 289.96}, "HSE06-D3(BJ)": {"core_hours": 221.37, "card_hours": 0.06}, "ωB97M-V": {"core_hours": 507.06, "card_hours": 0.16}, "searches, and other runs": {"core_hours": 1072.03, "card_hours": 0.32}}}